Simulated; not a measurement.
{"film": "Ni2Si", "face": "δ-Ni₂Si(100)", "precursor": "Ni(tmeda)Cl2", "co_reactants": ["SiCl4", "H2"], "abbreviations": {"tmeda": "tetramethylethylenediamine, C6H16N2"}, "about": "A calculated cycle of thermal atomic layer deposition (ALD), in growth on one face of the film itself, so it says nothing of nucleation on another material. Its values are calculated, and use a measurement only where they say so. The precursor and the process may never have been tried, and volatility wasn't calculated. * marks an adsorbed species, (g) a gas and (s) a solid. Formulas show which atoms are joined, and no multiple bonds.", "caveat": "In rev-vdW-DF2's tests of this slab with Cl, CO and an adatom, a finer k-mesh than the energies' moved an energy of adsorption by up to 0.007 eV (0.5%), a wider cell (where the site was the same) by 0.009 eV (0.7%), and more held layers by 0.07 eV (5.0%), where the percentages are of those energies' mean size. The film is taken to be this form of the crystal, though it may grow in another, or be amorphous.", "series": ["Thermal ALD on δ-Ni₂Si(100) with SiCl4 and then H2, in which the metal's precursor changes", "Thermal ALD on δ-Ni₂Si(100) from Ni(tmeda)Cl2, in which the co-reactant changes", "Thermal ALD from Ni(tmeda)Cl2 and SiCl4 and then H2, in which the film or its face changes"], "conditions": "Ni(tmeda)Cl2 at 10 Pa for 2 s, then SiCl4 at 100 Pa for 10 s, then H2 at 100 Pa for 10 s, each followed by 5 s in vacuum.", "method": {"slab": "The slab was cut from the crystal at rev-vdW-DF2's lattice (a = 5.016, b = 3.715, c = 7.040 Å), and is 6.9 Å thick, with its lowest 44% of atoms held and Ni outermost. In rev-vdW-DF2 it had the lowest surface energy, by only 1 to 3%, of 57 endings of 9 low-index faces that aren't polar, each in its smallest cell, at chemical potentials midway between those of the film's equilibria with its two neighbouring solids.", "dft": "Plane-wave PAW DFT in our DFT code. Each adsorbed fragment and each step was calculated alone on a slab about 11 to 14 Å wide. Learned potentials proposed poses and paths, and rev-vdW-DF2 gave the structures and the adsorbates' harmonic vibrations. r²SCAN+rVV10, optB88-vdW and RPBE are single points on those. optB88-vdW is close kin to rev-vdW-DF2, so their agreement shows little. RPBE has no dispersion, and can leave a molecule unbound on those structures, which acts as a false barrier to its landing, so its kinetics means little for bulky precursors.", "network": "The steps were listed by rule: the loss of each ligand, the scissions of small fragments, chosen transfers of H and of ligands, and the ways to volatile products. A step outside that list may be faster. A metal complex or silane that any of our cycles doses is taken only in the pose in which it lands, even where a step makes it on the face. Some have a form that is lower by 0.2 to about 2 eV, so such a step can be far too slow. A larger ligand breaks down only by the one or two routes that a rough search with the learned potential PET-MAD found easiest, and takes H in one order. That choice matters: for one Ru precursor, adding other cycles' carbon fragments cut the growth 7 to 600 times, and the precursor's own deposition thousands of times.", "rates": "Harmonic transition-state theory, on the adsorbates' own modes less a saddle's lowest, with those under 50 cm⁻¹ raised to that, and ideal gases with their full entropy. There's no tunnelling, and equivalent paths count once. Diffusion and a molecule's landing in its adsorbed state are assumed to have no barrier. An atom joins or leaves a solid, with no barrier, as a bare adatom. On a flat face a lone one usually lies well above the solid, so the last ligand may leave more easily at a real step or island. A metal atom can also do so with one of the face's O, as at a kink, and in a further run with one halogen. Either can give etching, which may or may not be real. Where DFT's layers of a compound film's own elements, or of Al or Zn, gather into islands, atoms also pass straight between those and the solids, which can speed etching as well as growth, though a step's values are a lone adatom's. Other atoms first have to leave theirs.", "simulation": "Our own mean-field rate equations, with 15 sites a nm² and nothing fitted to measurements, ran from the clean face for up to 100 cycles. Residues can go on building up for thousands, so even a growth that isn't marked as still changing may later fall, or stop. By-products never return, one with a metal, Si or B but no C or H leaves no faster than its vapour pressure in that functional allows (where it isn't also a reactant, and the calculated solids and 100 Pa of O2 can make it up; RPBE's is often many powers of ten above the others', and can give false etching), and the face keeps its structure. In a cycle, residues stay on top and block the face, and a solid that their chemical potentials favour is only noted. The precursor was also run by itself, on the steps that all its cycles on this face share, and once more with its metal's carbides, nitrides, oxides and phosphides free to grow and one atomic layer of the film within reach. Any carbon of its own can also become graphite, with no barrier, in a third such run, and in no other. In those three its own O, and its N except on a nitride, are crowded as its other fragments are. No other solid has a surface of its own, so the model can miss the growth of an oxide that ends a real window. The cycles ended sooner only where they repeated exactly, or were very slow to integrate. Any others are marked as still changing if their deposit varied by over 5% plus 0.005 atoms a nm² in the last 30, unless they swing. A swing's mean can depend on the time steps. The metal and each calculated compound of the film's two elements can grow, with no barrier to nucleation or to mixing, though a bare metal atom reaches a compound only through its pure solid, and one atomic layer of the earlier film can react in each cycle, or in the whole of a reactant's run by itself. Many windows rest on that depth. Si or B that nothing takes up stays adsorbed, so its dose limits itself by assumption. Bare foreign adatoms that are under 1e-20 a site name no solid, unless the face also holds islands of them, or bare carbon chains.", "crowding": "A fragment's binding weakens as in DFT's layers of it, or of one with the same two or more atoms other than H, and steeply beyond the densest, which a small cell can make too sharp for a large ligand. Any other, and NH3, is raised by the layer's spreading pressure times its van der Waals footprint, and if it's volatile by at most its binding. Any attraction in DFT's layers is left out, unless single atoms gather into islands. A gas with a calculated vapour pressure counts as volatile above 1e-4 Pa, a sharp switch that can itself start or stop the growth. Only this cycle's own layers lend their curves, so another cycle on this face may crowd the same fragment differently. A molecule that may lie on top of the layer takes almost no room, so one that evaporates slowly can pile up past a layer. A metal complex's saddle is raised as its reactants are, and any other by the mean of its two sides. There are no hydrogen bonds between unlike species, so NH3 and H2O are hindered too much. In 5678 of our rev-vdW-DF2 calculations of a fragment or a saddle in a layer of another, made after this rule was chosen, the mean rise was 0.52 eV, and 0.80 eV by this rule, whose mean error was 0.50 eV (77% of the rises' mean size). 40% of those layers were of O, CO, Cl or F, and 75% on pure metals. A full layer can jam, since a step's products need their whole size in it, which can give a false lack of growth. Growth can be very sensitive to those sizes: making one residue 7% smaller cut one cycle's a hundredfold, and giving fragments that differ only in H their own sizes, in place of one, moved some onsets by over 200 K, in several functionals alike. The model also assumes that H crowds only H, that bare metal atoms crowd only each other, that a co-reactant's own O, N, halogen, Si, B, Al or Zn species crowd only each other (but for O beside a halide or oxide precursor), and that all the rest crowd each other. In DFT's layers those groups do crowd each other. The assumption stands in for a real layer's defects and for reactions on top of it, so the groups' amounts can add up to more than a real face holds. One further run has a single group. Where a layer was calculated in two cells, and its lone fragment binds more strongly in the wider one than in the narrower, that gain is left out, as is any smaller repulsion."}, "checks_against_measurements": ["This model missed our pass mark against published processes (70% of each outcome right, and temperatures within 50 K, better than guessing their median and 75% in order). So did an earlier version, whose cases guided its changes. It ran at its own doses, on flat faces, and is fitted to no case, but wasn't built blind to any. Growth counted, self-limited or not, at any temperature that the paper tried, unless one foreign solid stayed favoured. The figures are rev-vdW-DF2's. Its new cases are too few for a pass. Of 6 processes that grew the metal, it grew it in 3, but all of those are just old cases with one more dose. In 6 that grew an oxide or a nitride, it grew no metal, but nothing else either. For 7 precursors, its temperatures of decomposition were a mean 219 K from the published ones (42% of the absolute temperature; +162 K with its sign), or 120 K (23%; +40 K) if their carbon can become graphite, against 85 K for guessing their median. Many of the published ones are only upper bounds, and one is disputed. On the old cases, which are no test of the changes, it grew the metal in 19 of the 24 that did (RPBE in 4, and rev-vdW-DF2 in 2 if every adsorbate crowds every other), and wrongly in 3 of the 11 that didn't. It was off by 78 K (16%; +58 K) in 18 lowest reported temperatures of growth, against 47 K for guessing, and by 267 K (50%; +255 K) in 8 of decomposition, or 126 K (24%; +37 K) with graphite, against 86 K. Temperatures outside 50 to 650 °C count as those ends, and without graphite 9 of the 15 precursors didn't decompose below 650 °C. Most of the processes that grew the metal burn the ligands of Ru, Rh or Ir, and none confirms the model's growth from a chloride, or of a silicide or an aluminide.", "Against the tabulated enthalpies of 26 whole reactions of 12 precursors (halides, carbonyls and RuO₄), for each molecule of precursor, the mean absolute error was 1.57 eV (47% of the mean size) in rev-vdW-DF2, 1.59 (47%) in r²SCAN+rVV10, 1.94 (57%) in optB88-vdW and 1.76 (52%) in RPBE. Every one was too far uphill in every method, so the methods' spread doesn't show this error. VASP repeated three of them in all but RPBE, and was a further 0.05 to 0.36 eV uphill (2% to 13% of the error). In rev-vdW-DF2, 93 differences between them of over 0.3 eV (5.1 on average) were 15% off, and 95% had the right sign. So rev-vdW-DF2 missed our pass mark (0.5 eV and 15%). For 3 that burn two precursors' ligands, the mean absolute error was 5.53 eV (8.9% of the mean size) in rev-vdW-DF2, 4.46 (7.1%) in r²SCAN+rVV10, 5.67 (9.1%) in optB88-vdW and 4.88 (7.8%) in RPBE. So rev-vdW-DF2 missed our pass mark (the same).", "Against 15 barriers of small molecules on Ru, Rh, Ir and NiAl, derived from measurements (three are those of functionals that match molecular beams, one of them RPBE), the mean absolute error was 0.41 eV (46% of the mean size) in rev-vdW-DF2, 0.50 (55%) in r²SCAN+rVV10, 0.35 (39%) in optB88-vdW and 0.16 (18%) in RPBE. On average rev-vdW-DF2 put the 7 from the gas 0.56 eV (77%) too low, the 5 splittings on the surface 0.29 eV (31%) too low and the 3 recombinations 0.28 eV (22%) too high. In rev-vdW-DF2, 29 differences between them of over 0.2 eV (0.87 on average) were 58% off, and 86% had the right sign. So rev-vdW-DF2 missed our pass mark (0.2 eV and 25%, with differences under 50% off and 85% right in sign). RPBE met it. Trends between faces are barely tested. No measured case had a halogen, a precursor or a large ligand, or was on Mo or a silicide.", "Against 9 binding energies of H, O and small molecules on Ru, Rh and Ir, derived from measurements, the mean absolute error was 0.33 eV (29% of the mean size) in rev-vdW-DF2, 0.49 (43%) in r²SCAN+rVV10, 0.33 (29%) in optB88-vdW and 0.29 (25%) in RPBE. In rev-vdW-DF2, all of them were too strong. RPBE's error is mostly that of NH₃ and two alkanes, which it binds too weakly or not at all. In rev-vdW-DF2, 7 differences between them of over 0.2 eV (0.61 on average) were 25% off, and 100% had the right sign. So rev-vdW-DF2 missed our pass mark (0.2 eV and 25%, with differences under 50% off and 85% right in sign). Trends between faces are barely tested. No measured case had a halogen, a precursor or a large ligand, or was on Mo or a compound."], "this_network": {"fragments": 87, "steps": {"with a saddle": 125, "with an estimated top": 4, "dropped, since a fragment of theirs falls apart by itself": 1}, "layers": 18}, "how_steps_are_given": "Each functional's list is the reaction energy and the barrier (electronic, in eV), and log10 of the rate constant per second at 200, 300 and 400 °C. All are for the bare face, and count from reactants that lie apart, so crowding changes them. A rate is the constant times each reactant's coverage, and a landing's is for one site at its dose's pressure. The bonds and the prefactor are rev-vdW-DF2's, and the prefactor goes with the electronic barrier at 300 °C. The lists of fastest steps rank only scissions, chosen transfers and desorption, and not additions or most other reverse steps, which may be faster.", "cycle": {"simulation": "rev-vdW-DF2's at 150 °C", "outcome": "self-limited growth", "its last cycle's balance for each Ni atom, to two figures, without traces but with side reactions, which an endless supply of gas can make huge": "Ni(tmeda)Cl2(g) + 0.4 SiCl4(g) + 1.8 H2(g) → 0.028 Ni31Si12(s) + 0.057 Ni2Si(s) + 0.98 tmeda(g) + 3.6 HCl(g)", "route": "One closed route along that cycle's net flows, for one unit of Ni31Si12. Others run beside it, so its net reaction needn't be the balance.", "net": {"reaction": "31 Ni(tmeda)Cl2(g) + 12 SiCl4(g) + 55 H2(g) → Ni31Si12(s) + 31 tmeda(g) + 110 HCl(g)", "electronic energy, and free energy at 200, 300 and 400 °C with each gas at 1 bar, in eV": {"rev-vdW-DF2": [34.74, -5.89, -13.73, -21.5], "r²SCAN+rVV10": [61.2, 20.57, 12.73, 4.96], "optB88-vdW": [44.6, 3.97, -3.87, -11.64], "RPBE": [23.0, -17.63, -25.47, -33.24]}, "agreement": "The functionals disagree on the sign at 300 °C, where they differ by up to 38.20 eV, or 274% of its mean size.", "by_other_methods": {"about": "Enthalpy at 298 K, partly from measurement. The gases and the solid's free atoms are in each method, in Gaussians, with rev-vdW-DF2's vibrations. The atoms condense by their elements' measured enthalpies of sublimation (CRC Handbook, 2000), and a compound forms from its elements in rev-vdW-DF2. It has no spin–orbit coupling, whose lowering of a heavy atom would put deposition further downhill. No rate or simulation uses it. Against the tabulated enthalpies of 12 reductions of gaseous halides and oxides by H₂, the mean absolute error was 0.46 eV (20% of the mean size) in ωB97M-V, 0.55 (23%) in ωB97M(2) and 0.35 (15%) in CCSD(T). So ωB97M-V missed our pass mark (0.5 eV and 15%). On the 26 reactions by which the slabs' methods were checked, the mean absolute error was 0.72 eV (21% of the mean size) in ωB97M-V, 0.85 (25%) in ωB97M(2) and 0.32 (9.4%) in CCSD(T). On the 3 that burn ligands, the mean absolute error was 1.68 eV (2.7% of the mean size) in ωB97M-V, 1.68 (2.7%) in ωB97M(2) and 0.32 (2.1%) in CCSD(T) (on the 1 that gave a value). No scored case had Rh or Ir. The double hybrid ωB97M(2) can break down on Ni and Co complexes: it gives 4.0 eV for Ni(CO)4 → Ni + 4 CO, over twice CCSD(T)'s 1.9. No scored case had Co.", "enthalpy_at_25_°C_eV": {"CCSD(T)": 59.4, "ωB97M-V": 51.53, "ωB97M(2)": 59.47}}}, "doses": [{"dose": "Ni(tmeda)Cl2", "sum": "31 Ni(tmeda)Cl2(g) → 31 NiCl2* + 31 tmeda(g)", "steps": [{"step": "Ni(tmeda)Cl2(g) → Ni(tmeda)Cl2*", "times": "31", "rev-vdW-DF2": [-2.59, 0.0, 3.7, 3.7, 3.6], "r²SCAN+rVV10": [-2.32, 0.0, 3.7, 3.7, 3.6], "optB88-vdW": [-2.69, 0.0, 3.7, 3.7, 3.6], "RPBE": [-0.89, 0.0, 3.7, 3.7, 3.6]}, {"step": "Ni(tmeda)Cl2* → NiCl2* + tmeda*", "times": "31", "note": "Its top isn't a converged saddle, but is held where a learned potential's was.", "rev-vdW-DF2": [-1.69, 11.0, 11.4, 11.7], "r²SCAN+rVV10": [-1.7, 0.0, 13.0, 13.1, 13.1], "optB88-vdW": [-1.54, 0.2, 11.4, 11.7, 11.9], "RPBE": [-1.35, 0.24, 11.0, 11.4, 11.6], "log10_prefactor": 13.4}, {"step": "tmeda* → tmeda(g)", "times": "31", "rev-vdW-DF2": [2.47, 2.47, -5.6, -1.3, 1.7], "r²SCAN+rVV10": [2.81, 2.81, -9.2, -4.2, -0.8], "optB88-vdW": [2.56, 2.56, -6.5, -2.0, 1.1], "RPBE": [0.77, 0.77, 12.6, 13.1, 13.1], "log10_prefactor": 20.5}]}, {"dose": "SiCl4", "sum": "12 SiCl4(g) → 12 SiCl3* + 12 Cl*", "steps": [{"step": "SiCl4(g) → SiCl4*", "times": "12", "rev-vdW-DF2": [-0.95, 0.0, 4.8, 4.8, 4.7], "r²SCAN+rVV10": [-1.14, 0.0, 4.8, 4.8, 4.7], "optB88-vdW": [-0.99, 0.0, 4.8, 4.8, 4.7], "RPBE": [0.09, 0.09, 0.0, 0.4, 0.7]}, {"step": "SiCl4* → SiCl3* + Cl*", "times": "12", "rev-vdW-DF2": [-1.15, 0.4, 8.4, 9.1, 9.6], "r²SCAN+rVV10": [-1.18, 0.45, 7.9, 8.7, 9.3], "optB88-vdW": [-1.1, 0.44, 8.0, 8.8, 9.3], "RPBE": [-1.02, 0.5, 7.3, 8.2, 8.8], "bonds_at_the_saddle": "Si–Cl 2.08 Å", "log10_prefactor": 12.6}]}, {"dose": "H2", "sum": "31 NiCl2* + 12 SiCl3* + 55 H2(g) + 12 Cl* → Ni31Si12(s) + 110 HCl(g)", "steps": [{"step": "SiCl3* → SiCl2* + Cl*", "times": "12", "rev-vdW-DF2": [-0.22, 0.22, 10.3, 10.7, 10.9], "r²SCAN+rVV10": [-0.31, 0.11, 11.4, 11.6, 11.7], "optB88-vdW": [-0.08, 0.37, 8.7, 9.3, 9.8], "RPBE": [-0.03, 0.39, 8.4, 9.1, 9.6], "bonds_at_the_saddle": "Si–Cl 2.92 Å", "log10_prefactor": 12.6}, {"step": "NiCl2* → NiCl* + Cl*", "times": "31", "rev-vdW-DF2": [-0.18, 0.22, 10.5, 10.9, 11.2], "r²SCAN+rVV10": [-0.25, 0.22, 10.4, 10.8, 11.1], "optB88-vdW": [-0.13, 0.24, 10.2, 10.7, 11.0], "RPBE": [-0.12, 0.22, 10.4, 10.8, 11.1], "bonds_at_the_saddle": "Ni–Cl 2.87 Å", "log10_prefactor": 12.8}, {"step": "SiCl2* → SiCl* + Cl*", "times": "12", "rev-vdW-DF2": [-0.13, 0.1, 11.6, 11.8, 11.9], "r²SCAN+rVV10": [-0.01, 0.17, 10.9, 11.2, 11.4], "optB88-vdW": [-0.16, 0.09, 11.8, 11.9, 12.0], "RPBE": [-0.35, 0.09, 11.7, 11.9, 12.0], "bonds_at_the_saddle": "Si–Cl 2.75 Å", "log10_prefactor": 12.7}, {"step": "H2(g) → H2*", "times": "55", "rev-vdW-DF2": [-0.58, 0.0, 5.8, 5.7, 5.7], "r²SCAN+rVV10": [-0.73, 0.0, 5.8, 5.7, 5.7], "optB88-vdW": [-0.52, 0.0, 5.8, 5.7, 5.7], "RPBE": [-0.37, 0.0, 5.8, 5.7, 5.7]}, {"step": "SiCl* → Cl* + Si*", "times": "12", "rev-vdW-DF2": [-0.21, 0.32, 8.9, 9.5, 9.9], "r²SCAN+rVV10": [-0.26, 0.32, 9.0, 9.6, 10.0], "optB88-vdW": [-0.17, 0.35, 8.6, 9.2, 9.7], "RPBE": [0.03, 0.52, 6.8, 7.8, 8.4], "bonds_at_the_saddle": "Si–Cl 2.28 Å", "log10_prefactor": 12.3}, {"step": "NiCl* → Ni* + Cl*", "times": "31", "rev-vdW-DF2": [0.12, 0.25, 9.9, 10.3, 10.7], "r²SCAN+rVV10": [0.35, 8.9, 9.5, 10.0], "optB88-vdW": [0.05, 0.2, 10.4, 10.8, 11.1], "RPBE": [0.07, 0.21, 10.3, 10.7, 11.0], "bonds_at_the_saddle": "Ni–Cl 3.02 Å", "log10_prefactor": 12.6}, {"step": "H2* → 2 H*", "times": "55", "rev-vdW-DF2": [0.04, 0.44, 9.3, 10.0, 10.5], "r²SCAN+rVV10": [0.05, 0.41, 9.6, 10.2, 10.7], "optB88-vdW": [0.09, 0.48, 8.9, 9.6, 10.2], "RPBE": [0.01, 0.48, 8.9, 9.7, 10.2], "bonds_at_the_saddle": "H–H 1.59 Å", "log10_prefactor": 13.9}, {"step": "Cl* + H* → HCl*", "times": "110", "rev-vdW-DF2": [1.07, 1.12, 2.1, 4.2, 5.7], "r²SCAN+rVV10": [1.16, 1.21, 1.1, 3.4, 5.0], "optB88-vdW": [1.04, 1.11, 2.3, 4.4, 5.9], "RPBE": [0.94, 1.0, 3.4, 5.3, 6.7], "bonds_at_the_saddle": "Cl–H 1.34 Å", "log10_prefactor": 14.1}, {"step": "HCl* → HCl(g)", "times": "110", "rev-vdW-DF2": [0.49, 0.49, 9.5, 10.2, 10.7], "r²SCAN+rVV10": [0.6, 0.6, 8.3, 9.2, 9.9], "optB88-vdW": [0.49, 0.49, 9.5, 10.2, 10.7], "RPBE": [0.12, 0.12, 13.0, 13.1, 13.1], "log10_prefactor": 14.5}, {"step": "Ni* → Ni(s)", "times": "31", "reaction_energy_eV": {"rev-vdW-DF2": -0.06, "r²SCAN+rVV10": -0.2, "optB88-vdW": -0.02, "RPBE": 0.08}}, {"step": "Ni(s) + Si* → NiSi(s)", "times": "31", "reaction_energy_eV": {"rev-vdW-DF2": -0.54, "r²SCAN+rVV10": -0.59, "optB88-vdW": -0.5, "RPBE": -0.42}}, {"step": "31/19 NiSi(s) → 1/19 Ni31Si12(s) + Si*", "times": "19", "reaction_energy_eV": {"rev-vdW-DF2": 0.09, "r²SCAN+rVV10": 0.13, "optB88-vdW": 0.09, "RPBE": -0.04}}]}]}, "competing_reactions": {"fastest_steps_of_each_reactant_and_ligand": {"Ni(tmeda)Cl2*": [{"step": "Ni(tmeda)Cl2* → NiCl2* + tmeda*", "values": "as above"}, {"step": "Ni(tmeda)Cl2* → Ni(tmeda)Cl* + Cl*", "rev-vdW-DF2": [-1.38, 0.33, 10.1, 10.7, 11.2], "r²SCAN+rVV10": [-1.44, 0.03, 13.0, 13.1, 13.1], "optB88-vdW": [-1.18, 0.28, 10.6, 11.2, 11.5], "RPBE": [-0.93, 0.26, 10.9, 11.3, 11.7], "bonds_at_the_saddle": "Ni–Cl 3.02 Å", "log10_prefactor": 13.6}, {"step": "Ni(tmeda)Cl2* → Ni(CH3N(CH3)CH2CHN(CH3)CH3)Cl2* + H*", "rev-vdW-DF2": [-0.89, 0.75, 8.5, 9.6, 10.4], "r²SCAN+rVV10": [-0.89, 0.9, 6.9, 8.2, 9.2], "optB88-vdW": [-0.69, 0.86, 7.2, 8.5, 9.5], "RPBE": [-0.22, 1.0, 5.7, 7.3, 8.4], "bonds_at_the_saddle": "C–H 1.89 Å", "log10_prefactor": 16.1}, {"step": "Ni(tmeda)Cl2* → Ni(tmeda)Cl2(g)", "rev-vdW-DF2": [2.59, 2.59, -9.0, -4.4, -1.2], "r²SCAN+rVV10": [2.32, 2.32, -6.1, -2.0, 0.9], "optB88-vdW": [2.69, 2.69, -10.1, -5.3, -1.9], "RPBE": [0.89, 0.89, 9.1, 10.6, 11.6], "log10_prefactor": 18.4}], "SiCl4*": [{"step": "SiCl4* → SiCl3* + Cl*", "values": "as above"}, {"step": "SiCl4* → SiCl4(g)", "rev-vdW-DF2": [0.95, 0.95, 6.8, 8.4, 9.4], "r²SCAN+rVV10": [1.14, 1.14, 4.7, 6.6, 8.0], "optB88-vdW": [0.99, 0.99, 6.4, 8.0, 9.1], "RPBE": [-0.09, 0.0, 13.0, 13.1, 13.1], "log10_prefactor": 16.7}], "H2*": [{"step": "H2* → 2 H*", "values": "as above"}, {"step": "H2* → H2(g)", "rev-vdW-DF2": [0.58, 0.58, 9.0, 9.9, 10.6], "r²SCAN+rVV10": [0.73, 0.73, 7.4, 8.6, 9.5], "optB88-vdW": [0.52, 0.52, 9.7, 10.5, 11.1], "RPBE": [0.37, 0.37, 11.2, 11.7, 12.1], "log10_prefactor": 15.0}, {"step": "H2* + Cl* → HCl* + H*", "note": "Its top isn't a converged saddle, but is held where a learned potential's was.", "rev-vdW-DF2": [1.11, 1.12, 2.2, 4.1, 5.4], "r²SCAN+rVV10": [1.2, 1.24, 1.0, 3.1, 4.6], "optB88-vdW": [1.12, 1.16, 1.8, 3.8, 5.1], "RPBE": [0.95, 1.06, 2.9, 4.6, 5.9], "log10_prefactor": 14.0}], "tmeda*": [{"step": "tmeda* → CH3N(CH3)CH2CHN(CH3)CH3* + H*", "rev-vdW-DF2": [0.39, 1.18, 2.7, 4.7, 6.0], "r²SCAN+rVV10": [0.36, 1.16, 3.0, 4.8, 6.2], "optB88-vdW": [0.49, 1.34, 1.1, 3.3, 4.9], "RPBE": [0.48, 1.32, 1.3, 3.5, 5.0], "bonds_at_the_saddle": "C–H 1.54 Å", "log10_prefactor": 15.1}, {"step": "tmeda* → tmeda(g)", "values": "as above"}]}, "the_precursor_alone": {"about": "One dose and purge of the precursor on the clean face at 400 °C, in rev-vdW-DF2's simulation.", "gases_given_off_less_taken_up_per_nm2": {"Ni(tmeda)Cl2(g)": -15, "tmeda(g)": 12, "H2(g)": 5.1, "SiCl4(g)": 5.0, "HCl(g)": 2.4, "HCN(g)": 1.5, "CH3N(CH3)CHCHN(CH3)CH3(g)": 1.4}, "left_on_each_nm2": {"NiCl2*": 2.8, "C2*": 1.2, "Cl*": 0.53, "NiCl*": 0.11}, "one_of_its_routes": "Ni(tmeda)Cl2(g) → NiCl2* + tmeda(g)", "steps": [{"step": "Ni(tmeda)Cl2(g) → Ni(tmeda)Cl2*", "values": "as above"}, {"step": "Ni(tmeda)Cl2* → NiCl2* + tmeda*", "values": "as above"}, {"step": "tmeda* → tmeda(g)", "values": "as above"}]}, "by_thermodynamics": {"about": "Each reactant's most favourable overall reaction by itself or with the film, whatever its rate, among the calculated solids and this network's gases, by rev-vdW-DF2's free energy at 300 °C.", "Ni(tmeda)Cl2": {"reaction": "74/7 Ni2Si(s) + Ni(tmeda)Cl2(g) → 5/7 Ni31Si12(s) + 1/2 Si3N4(s) + 2 C(s) + 1/2 SiCl4(g) + 4 CH4(g)", "electronic energy, and free energy at 200, 300 and 400 °C with each gas at 1 bar, in eV": {"rev-vdW-DF2": [-4.79, -7.53, -8.01, -8.48], "r²SCAN+rVV10": [-4.49, -7.23, -7.71, -8.18], "optB88-vdW": [-5.32, -8.06, -8.54, -9.01], "RPBE": [-4.91, -7.65, -8.13, -8.6]}, "agreement": "The functionals agree on the sign at 300 °C, where they differ by up to 0.83 eV, or 10% of its mean size."}, "SiCl4": "none", "H2": "none"}, "decomposition_in_the_gas": {"method": "Single points in Gaussian bases in our DFT code, on PBE0-D3(BJ) structures, for the single steps that a search with the learned potential OrbMol-v2 found likeliest. Saddles have transition-state theory's rates, and bonds that break without one a ceiling, from rejoining at every collision. The rates are for 10 Pa of the vapour in 100 Pa of N2, and are forward ones alone, so less is lost where the products rejoin. Surfaces, chains and routes of several steps aren't counted, and can be far faster. Against 5 measured rates of silanes' and aluminium alkyls' eliminations at high pressure, the rates were off by a mean factor of 18.1 in ωB97M-V, 19.8 in PBE0-D3(BJ) and 86.0 in r²SCAN-D4. As free-energy barriers, in ωB97M-V, 8 differences between them of over 0.2 eV (0.68 on average) were 29% off, and 100% had the right sign. So ωB97M-V missed our pass mark (tenfold, with differences under 50% off and 85% right in sign). No transition metal's rate was checked, nor the slowing at low pressure. These rates aren't in the simulation.", "Ni(tmeda)Cl2": {"fastest_at_400_°C": "Ni(tmeda)Cl2 → NiCl2 + tmeda", "doubts": ["Some of these results are doubtful; see the notes after them."], "log10 of a ceiling on the calculated channels' forward rate per second at 200, 300 and 400 °C": {"ωB97M-V": [-6.5, -2.2, 0.9], "PBE0-D3(BJ)": [-5.7, -1.5, 1.4], "r²SCAN-D4": [-5.7, -1.4, 1.5], "ωB97M(2)": [-7.6, -3.0, 0.1], "CCSD(T)": [-9.4, -4.5, -1.1]}, "notes_on_the_results": {"doubts": ["ωB97M-V's energy of Ni(tmeda)Cl2 → NiCl2 + tmeda is 26 kJ/mol below CCSD(T)'s 269 (both electronic), so the main value is unsure."]}}, "SiCl4": {"fastest_at_400_°C": "SiCl4 → SiCl3 + Cl", "log10 of a ceiling on the calculated channels' forward rate per second at 200, 300 and 400 °C": {"ωB97M-V": [-33.7, -25.2, -19.3], "PBE0-D3(BJ)": [-31.8, -23.6, -18.0], "r²SCAN-D4": [-31.6, -23.5, -17.9], "ωB97M(2)": [-33.3, -24.9, -19.1], "CCSD(T)": [-32.7, -24.4, -18.6]}}, "H2": {"fastest_at_400_°C": "H2 → 2 H", "log10 of a ceiling on the calculated channels' forward rate per second at 200, 300 and 400 °C": {"ωB97M-V": [-39.8, -31.6, -25.8], "PBE0-D3(BJ)": [-38.0, -30.1, -24.5], "r²SCAN-D4": [-39.4, -31.3, -25.6], "ωB97M(2)": [-39.8, -31.6, -25.8], "CCSD(T)": [-40.2, -31.9, -26.1]}}}}, "simulated_growth": {"about": "Simulated every 25 °C. Growth is the metal's atoms a nm² in the last cycle, and counts from 0.15. It's unlimited, as in chemical vapour deposition, if it's over 30 or if a dose of the precursor by itself still deposits over a quarter as much after 200 to 1,900 s of it, on the shared steps, which lack any traps or routes that this cycle's add. That deposit may then still be changing, by tenfold or more. What one reactant deposits otherwise is named at about that share, and etching is a net loss of the metal. Such rates assume an endless supply of gas. Self-limited growth needn't be saturated, since the cycle may clear the residues that stop a reactant by itself. A window is where growth is self-limited, the metal's share of the deposit is within 9 at.% of the film's, the precursor doesn't go on depositing with its residues, and no foreign solid is named. One is named only if it's favoured at the end of every dose (in unlimited growth, of the precursor's), among the elements and the incomplete set of compounds, nearly all binary, that were calculated. The face also has to hold over one atom a nm² of each of its foreign elements, even if only in whole ligands, so a solid may be favoured within a window too. Of several, the one that gains most for each of its atoms is named, though another may be more stable. All four functionals put every checked deposition from a halide, a carbonyl or RuO4 too far uphill, by about half of its enthalpy's mean size, so a lack of growth, or etching, may be false even where they agree.", "doubt": "Any metal from the precursor by itself grows at this compound face's rates, though it would soon cover the face, so such growth may be false. The precursor's carbon has no sink in the model's main runs, so any that stays shuts the face, and limits the growth by assumption. A lack of deposition by the precursor alone, or a window's upper end, is therefore no sign that it's stable. In the other limit, if its carbon can also become graphite with no barrier, which may be too easy, the precursor alone first goes on depositing at 350 °C in rev-vdW-DF2. Only bare C atoms and chains become graphite, so any other fragments can jam the face, and delay that by over 100 K. NiCl2 leaves as fast as its vapour pressure in the model allows at 350 to 425 °C in r²SCAN+rVV10. That rate is an upper bound, and the pressure can be several powers of ten off, so any etching, onset or end of growth there is unsure. Each functional takes free Ni(tmeda)Cl2 at its own lowest spin, with 0 unpaired electrons in rev-vdW-DF2, but 2 in r²SCAN+rVV10 and 2 in RPBE. On the face they all began from rev-vdW-DF2's spin, so one that favours another may bind it too weakly, by up to several tenths of an eV. In rev-vdW-DF2 at 150 °C more of the metal goes into Ni31Si12 than into Ni2Si. It counts as the film because the whole deposit is within 9 at.% of its composition. In rev-vdW-DF2 at 100 to 125 °C a dose converts or removes nearly all of the main solid in the one layer within reach, so with a deeper reach it might go on. Whether rev-vdW-DF2 has a window rests on which adsorbates are assumed to crowd each other.", "rev-vdW-DF2": {"outcomes": {"50 °C": "no growth of Ni2Si", "100 to 125 °C": "self-limited growth; a dose converts or removes nearly all of the main solid within reach, so the amounts may depend on that assumed depth", "150 to 225 °C": "self-limited growth", "250 to 400 °C": "self-limited growth, off the film's composition", "425 to 500 °C": "unlimited growth, off the film's composition, with solid C favoured", "525 to 650 °C": "unlimited growth, with solid C favoured"}, "°C": [100, 150, 200, 250, 300, 350, 400], "Ni in a cycle": [1.5, 3.6, 3.7, 3.7], "Si in a cycle": [0.72, 1.0, 1.3, 0.45, 0.041, 0.042, 0.059], "Ni from the precursor alone, with no sink for its carbon": [0, 0, 0.014, 0.013, 0.073, 0.71], "Ni from the precursor alone, if its residues can form solids, and its carbon graphite, with no barrier": [0, 0, 0.014, 0.012, 0.074, 0.73], "C left in broken ligands by its first dose": [0.017, 0, 0.73], "at_50_°C_where_the_cycles_give_no_growth": {"left_on_each_nm2": {"NiCl2*": 3.3, "SiCl3*": 3.2, "Cl*": 0.83}, "most_limiting_step": "H2* + Cl* → HCl* + H*, in the dose and purge of H2. Its barrier on the bare face is 1.12 eV. Made ten times faster both ways, it raises the growth a few cycles later from 0.061 to 0.25, the most of 14 tried that pile up no residue. Over the last 20 of 200 more cycles the mean growth is 0.25 with that haste, and 0.061 without."}}, "r²SCAN+rVV10": {"outcomes": {"50 °C": "no growth of Ni2Si", "75 to 100 °C": "self-limited growth", "125 to 150 °C": "self-limited growth; a dose converts or removes nearly all of the main solid within reach, so the amounts may depend on that assumed depth", "275 to 400 °C": "self-limited growth, off the film's composition", "425 to 450 °C": "self-limited growth; a dose converts or removes nearly all of the main solid within reach, so the amounts may depend on that assumed depth", "475 to 500 °C": "unlimited growth, with solid C favoured; a dose converts or removes nearly all of the main solid within reach, so the amounts may depend on that assumed depth", "525 to 650 °C": "unlimited growth, with solid C favoured"}, "°C": [100, 150, 200, 250, 300, 350, 400], "Ni in a cycle": [0.9, 1.8, 2.3, 3.0, 2.6, 3.1], "Si in a cycle": [0.44, 0.85, 0.9, 1.1, 0, 0.0095, 0.36], "Ni from the precursor alone, with no sink for its carbon": [0, 0, 0, 0.021, 0, 0.011, 0.044], "Ni from the precursor alone, if its residues can form solids, and its carbon graphite, with no barrier": [0, 0, 0, 0.019, 0, 0.011, 0.045], "still_changing_in_the_last_cycle": "50 °C", "C left in broken ligands by its first dose": [0, 0.012, 0.01, 0.22, 0.99, 2.2], "at_50_°C_where_the_cycles_give_no_growth": {"left_on_each_nm2": {"NiCl2*": 3.6, "SiCl3*": 3.2, "Cl*": 0.21}, "most_limiting_step": "H2* + Cl* → HCl* + H*, in the dose and purge of H2. Its barrier on the bare face is 1.24 eV. Made ten times faster both ways, it raises the growth a few cycles later from 0.014 to 0.055, the most of 6 tried that pile up no residue. Over the last 20 of 200 more cycles the mean growth is 0.053 with that haste, and 0.014 without."}}, "optB88-vdW": {"°C": [100, 150, 200, 250, 300, 350, 400], "Ni in a cycle": [0.12, 2.3, 4.2, 3.3, 3.4], "Si in a cycle": [0.045, 1.1, 0.34, 0.062, 0.06, 0.066], "Ni from the precursor alone, with no sink for its carbon": [0, 0, 0, 0, 0.022, 0.075, 0.26], "Ni from the precursor alone, if its residues can form solids, and its carbon graphite, with no barrier": [0, 0, 0, 0, 0.022, 0.076, 0.27], "C left in broken ligands by its first dose": [0, 0, 0, 0.01, 0.15, 0.65, 1.5], "at_100_°C_where_the_cycles_give_no_growth": {"left_on_each_nm2": {"NiCl2*": 3.6, "SiCl3*": 3.1, "Cl*": 0.33, "Ni*": 0.18}, "most_limiting_step": "Cl* + H* → HCl*, in the dose and purge of H2. Its barrier on the bare face is 1.11 eV. Made ten times faster both ways, it raises the growth a few cycles later from 0.12 to 0.74, the most of 10 tried that pile up no residue. Over the last 20 of 200 more cycles the mean growth is 0.74 with that haste, and 0.12 without."}}, "RPBE": {"outcomes": {"50 to 100 °C": "no growth of Ni2Si", "125 to 525 °C": "self-limited growth, off the film's composition", "550 °C": "unlimited growth", "650 °C": "unlimited growth"}, "°C": [100, 150, 200, 250, 300, 350, 400], "Ni in a cycle": [0.075, 2.3, 2.8, 2.7, 2.4, 2.2], "Si in a cycle": [0, 0, 0, 0, 0, 0, 0], "Ni from the precursor alone, with no sink for its carbon": [0, 0, 0, 0, 0, 0, 0], "Ni from the precursor alone, if its residues can form solids, and its carbon graphite, with no barrier": [0, 0, 0, 0, 0, 0, 0], "still_changing_in_the_last_cycle": "75 °C", "C left in broken ligands by its first dose": [0, 0, 0, 0, 0, 0, 0], "at_100_°C_where_the_cycles_give_no_growth": {"most_limiting_step": "NiCl2* + H* → NiCl* + HCl*, in the dose and purge of H2. Its barrier on the bare face is 1.02 eV. Made ten times faster both ways, it raises the growth a few cycles later from 0.075 to 0.22, the most of 8 tried that pile up no residue. Over the last 20 of 200 more cycles the mean growth is 0.22 with that haste, and 0.075 without."}}, "rev-vdW-DF2, if every adsorbate crowds every other": {"50 to 150 °C": "no growth of Ni2Si", "175 to 425 °C": "self-limited growth, off the film's composition", "450 to 650 °C": "unlimited growth, off the film's composition, with solid C favoured"}, "rev-vdW-DF2, if a metal atom can join or leave the film with one halogen, as at a kink": {"50 °C": "no growth of Ni2Si", "75 °C": "self-limited growth", "100 to 125 °C": "self-limited growth; a dose converts or removes nearly all of the main solid within reach, so the amounts may depend on that assumed depth", "250 to 400 °C": "self-limited growth, off the film's composition", "425 to 500 °C": "unlimited growth, off the film's composition, with solid C favoured", "525 to 650 °C": "unlimited growth, with solid C favoured"}}, "one_simulated_cycle": {"about": "Cycle 20 of rev-vdW-DF2's simulation at 150 °C, on each nm². Only the largest amounts are given.", "doses": [{"dose": "Ni(tmeda)Cl2", "gases_given_off_less_taken_up": {"Ni(tmeda)Cl2(g)": -2.5, "tmeda(g)": 2.4, "CH3N(CH3)CHCHN(CH3)CH3(g)": 0.057, "H2(g)": 0.055}, "left_after_its_purge": {"NiCl2*": 3.5, "SiCl3*": 0.5, "Cl*": 0.38, "Ni*": 0.38}, "change_in_solids": {"Ni3Si(s)": 2.6, "Ni2Si(s)": -0.6, "Ni31Si12(s)": -0.21}}, {"dose": "SiCl4", "gases_given_off_less_taken_up": {"SiCl4(g)": -1.0}, "left_after_its_purge": {"NiCl2*": 3.6, "SiCl3*": 1.8, "Ni*": 1.0, "Cl*": 0.24}, "change_in_solids": {"Ni3Si(s)": 0.17, "Ni31Si12(s)": -0.041, "Ni(s)": 0.036}}, {"dose": "H2", "gases_given_off_less_taken_up": {"HCl(g)": 9.0, "H2(g)": -4.5}, "left_after_its_purge": {"Cl*": 1.9, "NiCl*": 0.98, "NiCl2*": 0.58}, "change_in_solids": {"Ni3Si(s)": -2.8, "Ni2Si(s)": 0.75, "Ni31Si12(s)": 0.32, "Ni(s)": -0.05}}]}, "simulated_window_up_to_400_°C": {"rev-vdW-DF2": "75 to 225 °C", "r²SCAN+rVV10": "75 to 250 °C", "optB88-vdW": "125 to 225 °C", "RPBE": "none", "agreement": "The functionals disagree on whether there is one.", "rev-vdW-DF2, if every adsorbate crowds every other": "none", "rev-vdW-DF2, if a metal atom can join or leave the film with one halogen, as at a kink": "75 to 225 °C", "what the precursor's own deposition leaves of each window if its carbon can also become graphite with no barrier": {"rev-vdW-DF2": "75 to 225 °C", "r²SCAN+rVV10": "75 to 250 °C", "optB88-vdW": "125 to 225 °C"}, "solids_within_a_cycle": "At 150 °C rev-vdW-DF2 favours solid NiCl2 after SiCl4, by 0.03 eV an atom. The model keeps such atoms on top, for another dose to remove, so a real film may be less pure, or that solid.", "self-limited growth, without the window's other conditions": {"rev-vdW-DF2": "75 to 400 °C", "r²SCAN+rVV10": "75 to 400 °C", "optB88-vdW": "125 to 400 °C", "RPBE": "125 to 400 °C"}}}